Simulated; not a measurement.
{"formula": "Y2MgHfO6", "space_group": "R3", "property": "orbital make-up of the electronic states", "method": {"name": "r²SCAN, with Löwdin's projections of the states", "program": "our DFT code", "known_error": "In our tests on 61 crystals, our DFT code and VASP agreed within 0.05 eV on a centre and 1 point on a share nine times in ten, but another choice of orbitals often changes a share by 10 to 60% of itself, and typically moves a centre by 0.1 eV, or by 0.3 for an early metal's d and 0.7 for a metal's p."}, "notes": ["Our DFT code projects the states on free atoms' orbitals, made orthogonal by Löwdin's method, and our own script averages over energy, so counts and shares are approximate.", "A shell's centre is the mean energy of the middle 80% of its filled states, over all its element's atoms, and its marks are the means around their 10% and 90% points. Its count includes its share of the bonds, so a formally empty shell has one too.", "What a shell has below the lowest energy that is counted, as in the 2s bands of N, O and F, is left out, so its count can be short.", "Energies are from the valence-band top, and states are counted down to −12 eV. A shell may have gaps between its marks, so its centre is a mean and needn't be a level. Weight in a distant band can pull a mark far out, and the centre too.", "The shares of the highest filled and the lowest empty state are means over any states that are degenerate with them. Those within 0.3 eV can differ, since a flatter band nearby can outweigh that state.", "The rest of the states lies in shells that aren't named, such as most elements' outer s, or in no orbital, as between the atoms. At the lowest empty state it is so large that the named shells are a poor description. Most metals' empty p shells aren't projected on, so their neighbours' counts and shares take in part of that weight.", "The d shell of Y is wide enough to take in part of the neighbours' states, so its weight in the filled states can be too high.", "These states are calculated without spin–orbit coupling, which would split Hf 5d.", "The remaining notes are on the crystal's structure and ground state.", "The gap in r²SCAN is typically 20 to 30% too narrow, by our tests."], "structure": {"cell": {"a": 5.545, "c": 14.296}, "sites": [["Y", "3a", 0, 0, 0], ["Y", "3a", 0, 0, 0.4987], ["Mg", "3a", 0, 0, 0.7194], ["Hf", "3a", 0, 0, 0.2182], ["O", "9b", 0.0606, 0.3505, 0.2851], ["O", "9b", 0.0621, 0.7025, 0.7861]], "relaxed_in": "r²SCAN", "starting_structure": "a calculated one from the Alexandria database"}, "values": {"filled_shells": {"Y 4d": {"electrons_per_atom": 1.2, "centre_eV": -2.17, "lower_mark_eV": -3.4, "upper_mark_eV": -0.7}, "Hf 5d": {"electrons_per_atom": 1.7, "centre_eV": -2.57, "lower_mark_eV": -3.5, "upper_mark_eV": -1.3}, "O 2p": {"electrons_per_atom": 5.0, "centre_eV": -1.53, "lower_mark_eV": -3.2, "upper_mark_eV": -0.2}}, "shares_within_0.3_eV_of_the_valence_band_top_percent": {"O 2p": 95, "Y 4d": 2, "Hf 5d": 1, "the rest": 3}, "shares_within_0.3_eV_of_the_conduction_band_bottom_percent": {"Y 4d": 44, "Hf 5d": 34, "O 2p": 11, "the rest": 12}, "shares_of_the_highest_filled_state_percent": {"O 2p": 96, "Y 4d": 1, "Hf 5d": 1, "the rest": 3}, "shares_of_the_lowest_empty_state_percent": {"Y 4d": 20, "Hf 5d": 14, "O 2p": 5, "the rest": 62}}, "ground_state": {"method": "r²SCAN", "program": "our DFT code", "energy_above_hull_meV_per_atom": 66, "magnetic_order": "none"}, "run_times": {"this_property": ["Our DFT code, r²SCAN single point with density of states (10 atoms, 6×6×6 k-mesh, 12×12×12 k-mesh for the density of states): 25 s on 16 vCPUs (AMD EPYC)."]}}